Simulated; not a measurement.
{"formula": "NaCuPdF6", "space_group": "P4_2nm", "property": "relaxed structure and formation energy", "method": {"name": "r²SCAN", "program": "dft", "known_error": "On oxides and halides in our tests, it missed measured formation enthalpies by 0.07 eV per atom and volumes by 1% on average. Its competing phases and elements may have used any of our builds. Put on one zero, their energies agreed within 0.13 meV per atom in nine of ten, but about one magnetic run in fifty ended in another state."}, "notes": ["A learned potential took the relaxation's first steps, and DFT finished it. No distortion of lower symmetry was looked for, except any that an order of spins or orbitals brings, so the crystal may be unstable against one.", "The hull is built from a list of measured and predicted phases of these elements, in the same method. Most of those were relaxed by a learned potential and then loosely by DFT, which in a few left the potential's cell as it was.", "In our tests the cohesive energies of 22 transition metals missed by 0.4 eV per atom on average, and a compound carries its elements' errors in proportion.", "A label such as F1 counts that element's sites, in the structure's order.", "The formation energy is relative to bcc Na, fcc Cu, fcc Pd (ferromagnetic in r²SCAN, unlike the real metal; the moments lower that metal by about 10 meV per Pd atom) and F₂ molecules.", "Our list of phases has no other structure of this formula, so none was compared.", "Without a U, r²SCAN can turn an insulating oxide or halide with moments into a metal.", "r²SCAN can give a metal moments that are too large, or that the real one lacks, and can choose the wrong order."], "caution": "Some of these results are doubtful; see the notes after them.", "structure": {"cell": {"a": 4.857, "c": 9.571}, "sites": [["Na", "2a", 0, 0, 0], ["Cu", "2a", 0, 0, 0.3302], ["Pd", "2a", 0, 0, 0.6677], ["F", "4c", 0.18, 0.18, 0.4955], ["F", "4c", 0.1995, 0.1995, 0.185], ["F", "4c", 0.2105, 0.2105, 0.8201]], "relaxed_in": "r²SCAN", "before_relaxation": {"source": "a calculated one from the Alexandria database", "space_group": "P4_2nm", "cell": {"a": 4.925, "c": 9.744}, "sites": [["Na", "2a", 0, 0, 0], ["Cu", "2a", 0, 0, 0.3281], ["Pd", "2a", 0, 0, 0.6676], ["F", "4c", 0.178, 0.178, 0.5009], ["F", "4c", 0.2056, 0.2056, 0.1829], ["F", "4c", 0.2062, 0.2062, 0.8156]]}}, "values": {"formation_energy_eV_per_atom": -1.946, "energy_above_hull_meV_per_atom": 29, "cohesive_energy_eV_per_atom": 3.54, "band_gap_eV": 0.0, "states_at_fermi_level_per_eV_per_atom": 0.13, "unenhanced_sommerfeld_coefficient_mJ_per_K2_per_mol_of_atoms": 0.3, "density_g_per_cm3": 4.52, "volume_Å3_per_atom": 12.54, "magnetic_order": "ferrimagnetic", "kind_of_order_is_decided_in_this_method": true, "net_moment_μB_per_formula_unit": 0.0, "dimensions_of_bonding": 3, "is_polar": true, "nearest_neighbours_Å": {"Cu–F": 1.95, "Pd–F": 2.05, "Na–F": 2.2}, "neighbours": {"Na": "6 F (2 at 2.20, 2 at 2.24 and 2 at 2.25 Å) [NaF₆ octahedron, angles 75 to 102°]", "Cu": "6 F (2 at 1.95, 2 at 1.99 and 2 at 2.01 Å) [CuF₆ octahedron, angles 76 to 97°]", "Pd": "6 F (2 at 2.05, 2 at 2.06 and 2 at 2.07 Å) [PdF₆ octahedron, angles 74 to 98°]", "F1": "1 Cu at 2.01 Å, 1 Pd at 2.06 Å and 1 Na at 2.20 Å", "F2": "1 Cu at 1.95 Å, 1 Pd at 2.07 Å and 1 Na at 2.24 Å", "F3": "1 Cu at 1.99 Å, 1 Pd at 2.05 Å and 1 Na at 2.25 Å"}, "shortest_distances_of_other_pairs_Å": {"Na–Cu": 3.16, "Na–Pd": 3.18, "Cu–Pd": 3.23}, "lowest_mixture_of_other_formulas": [{"formula": "Na2PdF6", "space_group": "P321", "share_of_atoms": 0.5, "formation_energy_eV_per_atom": -2.256, "structure_is_from": "the Materials Project"}, {"formula": "CuF2", "space_group": "P2_1/c", "share_of_atoms": 0.333, "formation_energy_eV_per_atom": -1.833, "structure_is_from": "the Materials Project"}, {"formula": "PdF2", "space_group": "Pa-3", "share_of_atoms": 0.167, "formation_energy_eV_per_atom": -1.412, "structure_is_from": "the Materials Project"}], "energy_above_that_mixture_meV_per_atom": 29}, "notes_on_the_results": {"notes": ["The states at the Fermi level are averaged over about 0.1 eV. Its bands overlap so little that this average may be what gives it most of them, so they and the Sommerfeld coefficient are only rough.", "Through its 6 F, Na shares edges with 1 Cu and 1 Pd, and corners with 4 Cu and 4 Pd. Through its 6 F, Cu shares edges with 1 Na and 1 Pd, and corners with 4 Na and 4 Pd. Through its 6 F, Pd shares edges with 1 Na and 1 Cu, and corners with 4 Na and 4 Cu.", "The PdF₂ in the mixture lies 2 meV per atom below its usual form, which is in space group P4_2/mnm (COD 2310524).", "A distortion to a lower symmetry strains the crystal by up to 0.6% and shifts atoms by up to 0.09 Å, which is averaged out in the structure that is given. Before that averaging, half of Cu has 6 F (2 at 1.92, 2 at 1.93 and 2 at 2.08 Å) and half has 6 F (2 at 1.90, 2 at 1.99 and 2 at 2.09 Å); half of Pd has 6 F (2 at 2.04 and 4 at 2.13 Å) and half has 6 F (2 at 1.97, 2 at 1.99 and 2 at 2.10 Å).", "It has no gap, as the valence and conduction bands overlap, by at least 0.16 eV."]}, "run_times": {"relaxation_and_ground_state": ["The learned potential PET-MAD, first guess at the structure, which DFT may not use (18 atoms): 13 s on 4 vCPUs (AMD EPYC).", "r²SCAN single point, 4 runs (18 atoms, spin-polarised): from 38 s (75 k-points, light settings) to 2.2 min (75 k-points) on 4 vCPUs (Intel Xeon), summing to 5.7 min.", "r²SCAN relaxation (18 atoms, 72 k-points, 6 steps): 30 s on 4 vCPUs (Intel Xeon).", "r²SCAN relaxation, 4 runs (spin-polarised): from 18 s (18 atoms, 72 k-points, 7 steps) to 4.8 min (36 atoms, 200 k-points, 7 steps) on 16 vCPUs (Intel Xeon), summing to 9.4 min.", "r²SCAN single point, 12 runs: from 9 s (18 atoms, 75 k-points, light settings) to 57 s (36 atoms, 32 k-points, spin-polarised, light settings) on 4 vCPUs (Intel Xeon), summing to 6.0 min.", "r²SCAN single point, 15 runs (spin-polarised): from 15 s (36 atoms, 36 k-points, light settings) to 2.0 min (36 atoms, 200 k-points) on 16 vCPUs (Intel Xeon), summing to 7.7 min.", "r²SCAN single point with band energies, 4 runs (18 atoms, 400 k-points, spin-polarised): from 57 s (bands at 13 k-points) to 1.8 min (bands at 187 k-points) on 16 vCPUs, summing to 4.8 min.", "Together these used 6.7 vCPU-hours."]}}